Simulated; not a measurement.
{"material": "amorphous Ga₀.₆Sr₀.₄O₁.₃ on 4H-SiC", "family": "amorphous insulators on GaN and silicon carbide", "design": {"channel": "4H-SiC", "host": "Ga", "guest": "Sr", "share": 0.4, "nitrogen": 0}, "what": "one cell of amorphous Ga₀.₆Sr₀.₄O₁.₃", "formula": "Ga30Sr20O65", "method": "Quenched from the melt with the learned potential PET-MAD, which also gave the vibrations, and relaxed with its cell in r²SCAN (our DFT code). The gap with vibrations is from one snapshot, so its difference from the gap at rest is noisy. A gap is at Γ. It passes over one filled level for every 20 anions, and up to as many empty ones that are spread over fewer than ten atoms. The optical permittivity is from r²SCAN in VASP.", "check_against_measurements": {"summary": "Barriers for holes were compared with 18 photoemission values from three groups, mostly of simple oxides on GaN. A change of insulator within one group's values was 0.63 eV off, against 1.03 eV for predicting no change, but among the metal oxides alone it was hardly better than predicting no change. Barriers for electrons failed the same check (1.6 eV off, no better than no change), and oxynitrides, the interface's own dipole and the other properties are unchecked.", "properties": {"barrier for holes": {"bar": "missed, with an error in a change of 0.63 eV, where 0.5 was allowed and predicting no change gives 1.03", "least_change_taken_as_resolved": "0.65 eV"}}, "failed": {"barrier for electrons": "an error in a change of 1.63 eV, against a bar of 0.50 and 1.60 for predicting no change"}}, "known_limit": "Against 12 measured cases on GaN and SiC, ten of this method's conduction edges were within about 0.8 eV, as often high as low. MgO's was about 3 eV too low, and that of an oxide of Al and Ti 1.5 eV too high. So a change in the barrier for electrons between insulators was no better than predicting none.", "caveats": ["By our own rule, a cell is partly crystallised if its cations' strongest Bragg peak is over half a perfect crystal's. Glassy ones have 0.15 to 0.4 of it, and some lie between.", "The hybrid's gaps of these glasses can miss those of real films by about 2 eV either way. Silica's is 9.9 eV against a measured 8.9 (Afanas'ev and Stesmans, 2000), and MgO's barriers on GaN are 2.3 eV for holes and 0.1 for electrons, against a measured 1.2 and 2.8 (Supardan and colleagues, 2019)."], "quench_ps": 13.8, "partly_crystallised": false, "density_g_cm3": 4.4, "optical_permittivity_zz": 3.059, "gap_ev": {"r2scan": 2.826, "hse06": 3.903, "dielectric_dependent_pbe0": 5.36, "dielectric_dependent_pbe0_with_vibrations": 4.698}, "cations": {"Ga": {"anions_around": 4.067, "median_bond_angstrom": 1.856}, "Sr": {"anions_around": 6.0, "median_bond_angstrom": 2.543}}, "largest_force_left_ev_angstrom": 0.013, "structure_from_learned_potential": {"lattice_angstrom": [[12.248, 0.0, 0.0], [0.0, 12.248, 0.0], [0.0, 0.0, 12.248]], "sites_fractional": [["O", 0.2663, 0.9747, 0.5098], ["O", 0.9244, 0.0198, 0.1066], ["Sr", 0.9347, 0.274, 0.8979], ["O", 0.8577, 0.9082, 0.3305], ["Ga", 0.5744, 0.8948, 0.0574], ["Ga", 0.3624, 0.597, 0.1886], ["Ga", 0.8312, 0.6716, 0.6651], ["Ga", 0.3084, 0.0162, 0.6598], ["O", 0.2266, 0.5974, 0.2403], ["Sr", 0.5423, 0.7734, 0.746], ["O", 0.3962, 0.1045, 0.345], ["Ga", 0.6377, 0.1146, 0.2145], ["Sr", 0.6127, 0.6149, 0.2236], ["O", 0.1483, 0.6822, 0.931], ["Ga", 0.9343, 0.9913, 0.9582], ["Sr", 0.8305, 0.8382, 0.1464], ["Ga", 0.0258, 0.7268, 0.0098], ["O", 0.9908, 0.2628, 0.0999], ["O", 0.9091, 0.631, 0.9888], ["Ga", 0.9904, 0.9505, 0.3815], ["O", 0.6511, 0.1482, 0.5824], ["Ga", 0.8811, 0.1629, 0.1229], ["O", 0.5434, 0.2224, 0.1782], ["Ga", 0.2958, 0.7331, 0.9464], ["O", 0.0989, 0.8497, 0.3705], ["O", 0.0228, 0.091, 0.3309], ["Ga", 0.8107, 0.3171, 0.3123], ["Sr", 0.0331, 0.5422, 0.8357], ["O", 0.78, 0.2994, 0.4577], ["O", 0.7415, 0.7698, 0.742], ["O", 0.8487, 0.4498, 0.8472], ["O", 0.557, 0.8185, 0.4853], ["O", 0.9474, 0.9094, 0.7215], ["Ga", 0.0649, 0.2175, 0.4027], ["O", 0.1146, 0.2797, 0.7937], ["O", 0.6432, 0.7855, 0.1228], ["O", 0.3522, 0.7149, 0.0859], ["O", 0.3813, 0.0944, 0.8412], ["O", 0.629, 0.1358, 0.8306], ["Ga", 0.2079, 0.8399, 0.4754], ["Sr", 0.939, 0.4506, 0.504], ["Ga", 0.7125, 0.0784, 0.9406], ["Sr", 0.2319, 0.5784, 0.5701], ["Sr", 0.4621, 0.503, 0.83], ["O", 0.6602, 0.3389, 0.6827], ["O", 0.9671, 0.8451, 0.9302], ["O", 0.8193, 0.6607, 0.2588], ["O", 0.315, 0.7352, 0.4794], ["Ga", 0.7142, 0.1871, 0.7178], ["O", 0.4777, 0.3289, 0.9169], ["Sr", 0.3863, 0.3072, 0.2899], ["Ga", 0.2945, 0.1153, 0.4577], ["Sr", 0.4662, 0.2402, 0.7333], ["O", 0.7517, 0.4313, 0.2459], ["O", 0.7954, 0.9576, 0.9041], ["O", 0.5254, 0.3395, 0.4634], ["O", 0.728, 0.5335, 0.065], ["O", 0.0209, 0.0883, 0.898], ["Ga", 0.839, 0.5371, 0.1733], ["Ga", 0.9786, 0.8427, 0.5895], ["O", 0.0319, 0.258, 0.5497], ["Sr", 0.8013, 0.0861, 0.4312], ["O", 0.795, 0.5331, 0.6242], ["Ga", 0.7373, 0.4576, 0.74], ["O", 0.0961, 0.5328, 0.4245], ["O", 0.7859, 0.1838, 0.2402], ["O", 0.6401, 0.0368, 0.3376], ["O", 0.4069, 0.9127, 0.7077], ["Sr", 0.0428, 0.6725, 0.2888], ["O", 0.8547, 0.2015, 0.7368], ["O", 0.1813, 0.3664, 0.2409], ["O", 0.2886, 0.113, 0.1064], ["Ga", 0.7838, 0.565, 0.9313], ["Ga", 0.3772, 0.821, 0.1923], ["O", 0.0357, 0.7956, 0.1375], ["O", 0.4412, 0.7137, 0.2767], ["Ga", 0.4572, 0.4703, 0.5013], ["O", 0.3281, 0.4605, 0.4171], ["O", 0.9583, 0.9794, 0.5241], ["O", 0.2803, 0.9138, 0.2548], ["Sr", 0.2038, 0.1386, 0.9069], ["Ga", 0.3973, 0.9461, 0.8579], ["Ga", 0.6482, 0.2948, 0.5282], ["Sr", 0.1171, 0.9775, 0.1688], ["Ga", 0.3575, 0.0401, 0.215], ["Ga", 0.861, 0.8298, 0.8136], ["Ga", 0.2031, 0.4819, 0.335], ["O", 0.6449, 0.0353, 0.0733], ["O", 0.3731, 0.1353, 0.5878], ["O", 0.3822, 0.6775, 0.8411], ["Sr", 0.7402, 0.7741, 0.4113], ["Ga", 0.0396, 0.365, 0.198], ["O", 0.1219, 0.7917, 0.5941], ["O", 0.462, 0.4917, 0.1663], ["Ga", 0.4574, 0.7202, 0.4337], ["O", 0.6616, 0.5538, 0.8337], ["O", 0.9831, 0.501, 0.1733], ["O", 0.5318, 0.5892, 0.4454], ["O", 0.8813, 0.739, 0.5389], ["O", 0.9669, 0.3193, 0.3318], ["Ga", 0.1002, 0.3307, 0.6604], ["Sr", 0.4677, 0.1524, 0.0049], ["O", 0.9427, 0.6928, 0.7641], ["O", 0.184, 0.0267, 0.7344], ["O", 0.0814, 0.4743, 0.6554], ["Sr", 0.0064, 0.0932, 0.6859], ["O", 0.7902, 0.1917, 0.0033], ["O", 0.4585, 0.9415, 0.1459], ["Sr", 0.1295, 0.8459, 0.7905], ["Sr", 0.5172, 0.0096, 0.4836], ["Sr", 0.6034, 0.3769, 0.0696], ["O", 0.4098, 0.4735, 0.6436], ["O", 0.2775, 0.884, 0.9271], ["O", 0.2119, 0.2246, 0.4103], ["O", 0.5287, 0.897, 0.9143]]}, "structure_after_r2scan": {"lattice_angstrom": [[12.459, 0.125, -0.225], [0.125, 12.469, -0.517], [-0.225, -0.517, 11.892]], "sites_fractional": [["O", 0.2531, 0.9781, 0.5047], ["O", 0.9227, 0.0274, 0.1126], ["Sr", 0.9327, 0.2679, 0.902], ["O", 0.8334, 0.9046, 0.3297], ["Ga", 0.5777, 0.9068, 0.035], ["Ga", 0.3777, 0.5961, 0.1618], ["Ga", 0.8081, 0.6488, 0.673], ["Ga", 0.3031, 0.038, 0.6605], ["O", 0.2511, 0.575, 0.219], ["Sr", 0.5274, 0.7701, 0.6918], ["O", 0.3893, 0.0989, 0.3367], ["Ga", 0.6334, 0.1322, 0.2078], ["Sr", 0.6232, 0.6592, 0.1717], ["O", 0.1486, 0.7053, 0.9097], ["Ga", 0.9322, 0.9876, 0.96], ["Sr", 0.8423, 0.8305, 0.1447], ["Ga", 0.0348, 0.7381, 0.0062], ["O", 0.9824, 0.2651, 0.1143], ["O", 0.9547, 0.616, 0.0152], ["Ga", 0.9624, 0.9296, 0.4], ["O", 0.6399, 0.1492, 0.575], ["Ga", 0.8748, 0.1679, 0.1268], ["O", 0.5487, 0.2438, 0.1713], ["Ga", 0.2987, 0.7402, 0.92], ["O", 0.0869, 0.8532, 0.3765], ["O", 0.9768, 0.0758, 0.3854], ["Ga", 0.8129, 0.3177, 0.3293], ["Sr", 0.0509, 0.5288, 0.8499], ["O", 0.7813, 0.2879, 0.4694], ["O", 0.7308, 0.7773, 0.6991], ["O", 0.8688, 0.4419, 0.8485], ["O", 0.5535, 0.8187, 0.476], ["O", 0.9522, 0.8674, 0.7423], ["Ga", 0.0484, 0.2015, 0.4216], ["O", 0.1097, 0.3132, 0.825], ["O", 0.6652, 0.7997, 0.0691], ["O", 0.3521, 0.7108, 0.0634], ["O", 0.3717, 0.0993, 0.8219], ["O", 0.6219, 0.1364, 0.8257], ["Ga", 0.1991, 0.843, 0.4847], ["Sr", 0.9685, 0.4974, 0.4928], ["Ga", 0.7092, 0.0809, 0.9328], ["Sr", 0.2579, 0.6018, 0.6028], ["Sr", 0.4803, 0.5198, 0.8586], ["O", 0.6657, 0.3314, 0.6944], ["O", 0.9355, 0.8383, 0.9529], ["O", 0.802, 0.6692, 0.2734], ["O", 0.303, 0.7411, 0.4622], ["Ga", 0.7065, 0.1821, 0.7177], ["O", 0.4915, 0.3399, 0.9088], ["Sr", 0.381, 0.2855, 0.2773], ["Ga", 0.2808, 0.1045, 0.4407], ["Sr", 0.4615, 0.2659, 0.7156], ["O", 0.76, 0.4252, 0.2535], ["O", 0.7953, 0.9665, 0.8869], ["O", 0.5359, 0.3504, 0.4687], ["O", 0.7583, 0.5387, 0.0668], ["O", 0.0291, 0.0655, 0.8983], ["Ga", 0.8389, 0.537, 0.2026], ["Ga", 0.9794, 0.8037, 0.6031], ["O", 0.0596, 0.2297, 0.5754], ["Sr", 0.7817, 0.0846, 0.428], ["O", 0.7883, 0.5104, 0.621], ["Ga", 0.7478, 0.448, 0.7479], ["O", 0.1325, 0.562, 0.4298], ["O", 0.7812, 0.1869, 0.244], ["O", 0.6217, 0.0549, 0.3248], ["O", 0.3937, 0.9181, 0.6842], ["Sr", 0.0824, 0.6709, 0.2678], ["O", 0.8472, 0.177, 0.7388], ["O", 0.1809, 0.3656, 0.2509], ["O", 0.3195, 0.1332, 0.0967], ["Ga", 0.8182, 0.5728, 0.9333], ["Ga", 0.3784, 0.8185, 0.1777], ["O", 0.0531, 0.8095, 0.1427], ["O", 0.4434, 0.7138, 0.267], ["Ga", 0.4539, 0.4671, 0.5223], ["O", 0.3473, 0.4458, 0.4095], ["O", 0.9136, 0.9213, 0.5407], ["O", 0.28, 0.9191, 0.2248], ["Sr", 0.2017, 0.1524, 0.9129], ["Ga", 0.4018, 0.9532, 0.8397], ["Ga", 0.6523, 0.2959, 0.5341], ["Sr", 0.103, 0.9899, 0.2152], ["Ga", 0.3641, 0.0349, 0.1908], ["Ga", 0.8366, 0.8233, 0.8175], ["Ga", 0.2254, 0.4883, 0.3369], ["O", 0.635, 0.0479, 0.0609], ["O", 0.3555, 0.1465, 0.5758], ["O", 0.3645, 0.6741, 0.8001], ["Sr", 0.7529, 0.7799, 0.4461], ["Ga", 0.0376, 0.362, 0.2254], ["O", 0.1274, 0.7922, 0.6056], ["O", 0.4905, 0.5236, 0.1053], ["Ga", 0.4458, 0.724, 0.4312], ["O", 0.6787, 0.5479, 0.8453], ["O", 0.9782, 0.4994, 0.2372], ["O", 0.4811, 0.6146, 0.5248], ["O", 0.9019, 0.6833, 0.5584], ["O", 0.969, 0.3132, 0.3559], ["Ga", 0.1028, 0.3335, 0.6782], ["Sr", 0.4773, 0.1736, 0.9827], ["O", 0.8697, 0.6661, 0.8185], ["O", 0.1755, 0.0449, 0.7278], ["O", 0.0969, 0.473, 0.6543], ["Sr", 0.9899, 0.0673, 0.676], ["O", 0.787, 0.1944, 0.0022], ["O", 0.4675, 0.9269, 0.1387], ["Sr", 0.1348, 0.8806, 0.8047], ["Sr", 0.5109, 0.0144, 0.4737], ["Sr", 0.6305, 0.3825, 0.0678], ["O", 0.4091, 0.4498, 0.6646], ["O", 0.298, 0.8899, 0.9197], ["O", 0.1757, 0.1643, 0.3579], ["O", 0.5329, 0.9042, 0.887]]}, "run_times": ["r²SCAN and HSE06 on the channel's crystal in our DFT code (8 atoms): 8 s on 16 vCPUs (Intel Xeon).", "melt, quench and vibrations of the glass with PET-MAD, 6 runs (115 atoms): 1,985 to 2,246 s each on 4 vCPUs (AMD EPYC).", "r²SCAN relaxation of the glass in our DFT code, 6 runs (115 atoms): 296 to 980 s each on 16 vCPUs (AMD EPYC, Intel Xeon).", "levels of the glass in our DFT code, once with HSE06 and twice with dielectric-dependent PBE0, 6 runs (115 atoms): 406 to 691 s each on 16 vCPUs (AMD EPYC, Intel Xeon).", "melt and quench of the insulator on the channel with PET-MAD, 10 runs (288 atoms): 1,038 to 6,557 s each on 16 vCPUs (AMD EPYC).", "r²SCAN relaxation of the stack in our DFT code, 10 runs (384 atoms): 240 to 430 s each on 16 vCPUs (AMD EPYC)."]}